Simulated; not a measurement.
{"formula": "YbFe2P2", "space_group": "I4/mmm", "property": "plasma frequency and Fermi velocity", "method": {"name": "r²SCAN", "program": "The DFT code and BoltzTraP2 26.3.1", "known_error": "In our tests on 28 metals, its plasma frequencies missed the measured ones by 13% in the median and were mostly too high, most of all in the magnets Fe and FeSn, at 1.7 and 2.6 times the measured."}, "notes": ["BoltzTraP2 interpolated the bands from 147 irreducible k-points. The sums over the Fermi surface are at 300 K, without spin–orbit coupling. The plasma frequency is Drude's, unscreened. All electrons are taken to have one mean free path λ, which isn't calculated. Correlations that make electrons heavier are left out.", "These are the figures of the magnetic order that is given, and can change much with that order.", "The remaining notes are on the crystal's structure and ground state.", "r²SCAN binds trivalent Yb too weakly, by about 0.6 eV for each Yb atom beyond its usual error, and divalent YbCl₂ by 0.4, in our tests against measurement. It also puts Yb's filled 4f levels too high, which narrows the gap of a compound of divalent Yb or closes it.", "In square sheets of Fe in tetrahedra, r²SCAN gives moments that are too large, and often a gap. Real crystals with such sheets are mostly metals, with smaller moments or, as in FeSe and LiFeAs, no magnetic order."], "caution": "The crystal's structure or ground state is in some doubt; see the notes after the results.", "values": {"plasma_frequency_eV": 3.05, "rms_fermi_velocity_1e5_m_per_s": 2.9, "resistivity_times_mean_free_path_1e-16_ohm_m2": 15.9, "lowest_plasma_frequency_eV": 2.97, "highest_plasma_frequency_eV": 3.21, "resistivity_times_mean_free_path_along_best_axis_1e-16_ohm_m2": 14.6, "resistivity_times_mean_free_path_along_worst_axis_1e-16_ohm_m2": 16.6}, "structure": {"cell": {"a": 3.79, "c": 9.518}, "sites": [["Yb", "2a", 0, 0, 0], ["Fe", "4d", 0, 0.5, 0.25], ["P", "4e", 0, 0, 0.366]], "relaxed_in": "r²SCAN", "starting_structure": "a calculated one from the Alexandria database"}, "ground_state": {"method": "r²SCAN", "program": "dft", "energy_above_hull_meV_per_atom": 0, "magnetic_order": "antiferromagnetic", "kind_of_order_is_decided_in_this_method": false}, "notes_on_the_results": {"notes": ["The plasma frequency is 2.97 eV in the ab plane and 3.21 along c, with a root mean square of 3.05. On their own k-mesh, these sums have 0.58 states per eV and atom at the Fermi level.", "The resistivity times λ is 16.6 × 10⁻¹⁶ Ω m² in the ab plane and 14.6 along c, with a harmonic mean of 15.9.", "The remaining notes are on the crystal's structure and ground state.", "The magnetic order is undecided, since the lowest states are too close to rank with confidence. DFT often gives a metal weak moments that the real one lacks, so this one's may not be real.", "Spin–orbit coupling takes the ground state's density of states at the Fermi level from 0.59 to 0.95 per eV per atom. So large a change may come from a sharp peak, and is then unreliable."]}, "run_times": {"this_property": ["r²SCAN single point with band energies, 3 runs (10 atoms, 784 k-points, spin-polarised): from 23 s (bands at 72 k-points) to 33 s (bands at 320 k-points) on 16 vCPUs (Intel Xeon), summing to 85 s.", "BoltzTraP2, band interpolation and Boltzmann transport, 2 runs (10 atoms, 30 bands): 9 s (72 irreducible k-points) and 11 s (147 irreducible k-points) on 4 vCPUs (AMD EPYC).", "Together these used 24 vCPU-minutes."]}}